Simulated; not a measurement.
{"material": "Fm-3m Co(111) on Fm-3m LaTe(100)", "family": "joints between two conductors", "design": {"substrate": "LaTe", "film": "Co Fm-3m", "fit": 1}, "method": "One abrupt interface between two stoichiometric slabs in vacuum, at 0 K, with the film strained to the substrate. Indices are on the axes of each space group's standard setting. Each crystal was relaxed beforehand in r²SCAN+rVV10 in VASP. The learned potential PET-MAD ranked its faces and endings, and with D3 chose the arrangement, and but for magnetic metals and some other magnets set the film's thinning and inner displacements and each slab's far face, which DFT holds as they are. r²SCAN+rVV10 in our DFT code (PAW, 480 eV, dipole correction) relaxed up to 6 Å on each side of the interface, and the same atoms of each slab alone, for up to three pairs of endings. The values are those of the pair with the highest work of separation less the cost of its two cuts, which is the potential's less what the bare slabs gain in DFT.", "check_against_measurements": {"summary": "The works were compared with published values for 30 pairs. The 6 pairs of solid elements, whose values rest on estimated surface energies, were 0.27 J/m² off (root mean square), but the 24 of a metal on a carbide, nitride or boride, mostly measured as liquid drops and then raised by 28% (the median by which the solid metals' calculated surface energies exceed their liquids' measured surface tensions), were 1.3 J/m² too high on average, and their differences hardly beat predicting none (1.15 against 1.26 J/m²). The work functions of 41 faces, nearly all of elements, were 0.31 eV off, and 0.11 eV too low on average. Works between other compounds, and the distance, are unchecked. About a fifth of the library was added after this comparison: most of its magnets, ordered alloys and semimetals, every crystal of over 24 atoms, and those with Pr, Nd or a noble gas.", "properties": {"work of separation": {"bar": "missed, with an error in a change of 1.18 J/m², against a bar of 0.45 and 1.44 for predicting no change", "least_change_taken_as_resolved": "1.45 J/m²"}, "contact potential": {"bar": "missed, with an error in a change of 0.41 eV, against a bar of 0.30 and 0.82 for predicting no change", "least_change_taken_as_resolved": "0.45 eV"}}}, "warnings": ["Nothing tests how far the two crystals would react in time, or whether this interface could be grown. Other faces, endings or oxygen contents can give very different values."], "substrate": {"formula": "LaTe", "space_group": "Fm-3m", "lattice_lengths_A": [6.466, 6.466, 6.466], "face": "(100)", "cells_in_the_ending": 1, "outer_planes_before_relaxing": "LaTe, LaTe at 3.2 Å", "on_the_relaxed_bare_face": "each element's outermost atom lies at a depth of 0.0 Å for Te and 0.5 Å for La", "bare_work_function_eV": 2.85}, "film": {"formula": "Co", "space_group": "Fm-3m", "lattice_lengths_A": [3.502, 3.502, 3.502], "face": "(111)", "cells_in_the_ending": 1, "outer_planes_before_relaxing": "Co, Co at 2.0 Å", "note": "The lattice lengths are the unstrained crystal's, and the bare levels the strained film's.", "bare_work_function_eV": 5.03}, "fit": "15 cells of Co(111) on 4 of LaTe(100), with [31-4] along [011], in 83.6 Å² and 122 atoms; the film is strained by +4.5% and +0.5% in the plane and −2.7% along its normal", "values": {"work_of_separation_J_per_m2": 2.05, "shortest_distance_across_A": 2.57, "contact_potential_eV": 2.19}, "standard_errors": {}, "definitions": {"work_of_separation_J_per_m2": "The energy to part the interface into two relaxed slabs, with the film still strained.", "shortest_distance_across_A": "The shortest distance between an atom of the substrate and one of the film.", "contact_potential_eV": "The film's work function less the substrate's, on the bare faces that join."}, "search": ["the learned potential PET-MAD, with D3's dispersion, relaxed 32 placings, and has a work of separation of 2.66 J/m² for this one", "LaTe ends, before relaxing and in one cell of its face, in LaTe, LaTe at 3.2 Å", "the potential has no spin, and was given Ni in place of Co", "in the search, ferromagnetic Co kept its bulk's structure throughout"], "other_endings": [], "bonding": "shortest distance across 2.57 Å (Co–La, the film's atom first); contacts within 1.17 times their covalent radii and 0.7 Å of both atoms' shortest: Co–La 12.0 per nm² at 2.57–3.13 Å, Co–Te 9.6 per nm² at 2.58–2.81 Å", "structure": {"cell_A": [[9.145, 0.0, 0.0], [0.0, 9.145, 0.0], [0.0, 0.0, 35.84]], "symbols": "La Te La Te La Te La Te La Te La Te La Te La Te La Te La Te La Te La Te La Te La Te La Te La Te Co Co Co Co Co Co Co Co Co Co Co Co Co Co Co Co Co Co Co Co Co Co Co Co Co Co Co Co Co Co Co Co Co Co Co Co Co Co Co Co Co Co Co Co Co Co Co Co Co Co Co Co Co Co Co Co Co Co Co Co Co Co Co Co Co Co Co Co Co Co Co Co Co Co Co Co Co Co Co Co Co Co Co Co Co Co Co Co Co Co", "substrate_atoms": 32, "positions_from_the_learned_potential_A": [[2.3, 2.28, 7.31], [0.02, 9.14, 6.89], [0.01, 9.14, 10.23], [2.29, 2.28, 10.38], [2.36, 2.27, 13.54], [9.11, 0.09, 13.51], [9.01, 0.12, 16.82], [2.42, 2.15, 16.76], [2.3, 6.85, 7.31], [0.02, 4.56, 6.89], [0.01, 4.57, 10.23], [2.29, 6.85, 10.38], [2.23, 6.93, 13.48], [0.05, 4.54, 13.52], [0.12, 4.46, 16.84], [2.13, 7.01, 16.63], [6.87, 2.28, 7.31], [4.59, 9.14, 6.89], [4.58, 9.14, 10.23], [6.87, 2.28, 10.38], [6.8, 2.36, 13.56], [4.62, 9.12, 13.52], [4.68, 9.02, 16.84], [6.72, 2.43, 16.84], [6.87, 6.85, 7.31], [4.59, 4.56, 6.89], [4.58, 4.57, 10.23], [6.87, 6.85, 10.38], [6.93, 6.84, 13.54], [4.55, 4.65, 13.52], [4.43, 4.71, 16.86], [6.98, 6.72, 16.77], [2.36, 1.34, 28.95], [3.38, 0.32, 26.98], [3.78, 1.74, 25.01], [2.36, 1.34, 23.04], [3.38, 0.32, 21.08], [3.78, 1.74, 19.11], [2.97, 8.04, 28.95], [3.99, 7.03, 26.98], [4.39, 8.45, 25.01], [2.97, 8.04, 23.04], [3.99, 7.03, 21.08], [4.39, 8.45, 19.11], [3.58, 5.61, 28.95], [4.6, 4.59, 26.98], [5.0, 6.01, 25.01], [3.58, 5.61, 23.04], [4.6, 4.59, 21.08], [5.0, 6.01, 19.11], [9.07, 1.95, 28.95], [0.94, 0.93, 26.98], [1.34, 2.35, 25.01], [9.07, 1.95, 23.04], [0.94, 0.93, 21.08], [1.34, 2.35, 19.11], [0.53, 8.65, 28.95], [1.55, 7.64, 26.98], [1.95, 9.06, 25.01], [0.53, 8.65, 23.04], [1.55, 7.64, 21.08], [1.95, 9.06, 19.11], [1.14, 6.22, 28.95], [2.16, 5.2, 26.98], [2.56, 6.62, 25.01], [1.14, 6.22, 23.04], [2.16, 5.2, 21.08], [2.56, 6.62, 19.11], [1.75, 3.78, 28.95], [2.77, 2.76, 26.98], [3.17, 4.18, 25.01], [1.75, 3.78, 23.04], [2.77, 2.76, 21.08], [3.17, 4.18, 19.11], [6.63, 2.56, 28.95], [7.64, 1.54, 26.98], [8.05, 2.96, 25.01], [6.63, 2.56, 23.04], [7.64, 1.54, 21.08], [8.05, 2.96, 19.11], [7.24, 0.12, 28.95], [8.25, 8.25, 26.98], [8.66, 0.53, 25.01], [7.24, 0.12, 23.04], [8.25, 8.25, 21.08], [8.66, 0.53, 19.11], [7.85, 6.83, 28.95], [8.86, 5.81, 26.98], [0.13, 7.23, 25.01], [7.85, 6.83, 23.04], [8.86, 5.81, 21.08], [0.13, 7.23, 19.11], [8.46, 4.39, 28.95], [0.33, 3.37, 26.98], [0.74, 4.79, 25.01], [8.46, 4.39, 23.04], [0.33, 3.37, 21.08], [0.74, 4.79, 19.11], [4.8, 0.73, 28.95], [5.82, 8.86, 26.98], [6.22, 1.14, 25.01], [4.8, 0.73, 23.04], [5.82, 8.86, 21.08], [6.22, 1.14, 19.11], [5.41, 7.44, 28.95], [6.43, 6.42, 26.98], [6.83, 7.84, 25.01], [5.41, 7.44, 23.04], [6.43, 6.42, 21.08], [6.83, 7.84, 19.11], [6.02, 5.0, 28.95], [7.04, 3.98, 26.98], [7.44, 5.4, 25.01], [6.02, 5.0, 23.04], [7.04, 3.98, 21.08], [7.44, 5.4, 19.11], [4.19, 3.17, 28.95], [5.21, 2.15, 26.98], [5.61, 3.57, 25.01], [4.19, 3.17, 23.04], [5.21, 2.15, 21.08], [5.61, 3.57, 19.11]], "relaxed_positions_A": [[2.3, 2.28, 7.31], [0.02, 9.14, 6.89], [0.01, 9.14, 10.23], [2.29, 2.28, 10.38], [2.29, 2.3, 13.53], [9.12, 0.04, 13.48], [8.92, 0.23, 16.74], [2.41, 2.2, 16.74], [2.3, 6.85, 7.31], [0.02, 4.56, 6.89], [0.01, 4.57, 10.23], [2.29, 6.85, 10.38], [2.26, 6.9, 13.51], [-0.0, 4.58, 13.47], [0.12, 4.51, 16.73], [2.04, 7.11, 16.66], [6.87, 2.28, 7.31], [4.59, 9.14, 6.89], [4.58, 9.14, 10.23], [6.87, 2.28, 10.38], [6.83, 2.33, 13.56], [4.57, 9.16, 13.47], [4.65, 9.03, 16.73], [6.66, 2.5, 16.8], [6.87, 6.85, 7.31], [4.59, 4.56, 6.89], [4.58, 4.57, 10.23], [6.87, 6.85, 10.38], [6.86, 6.86, 13.53], [4.55, 4.6, 13.45], [4.36, 4.78, 16.67], [6.94, 6.74, 16.74], [2.32, 1.38, 29.04], [3.33, 0.36, 27.07], [3.74, 1.79, 25.11], [2.35, 1.36, 23.12], [3.39, 0.33, 21.12], [3.78, 1.7, 19.13], [2.93, 8.09, 29.04], [3.94, 7.07, 27.07], [4.35, 8.49, 25.11], [2.96, 8.06, 23.11], [3.98, 7.0, 21.14], [4.44, 8.4, 19.27], [3.54, 5.65, 29.04], [4.55, 4.63, 27.07], [4.96, 6.06, 25.11], [3.57, 5.61, 23.12], [4.62, 4.57, 21.09], [5.06, 6.0, 19.18], [9.02, 1.99, 29.04], [0.89, 0.97, 27.07], [1.3, 2.4, 25.11], [9.05, 1.95, 23.12], [0.97, 0.91, 21.13], [1.32, 2.29, 19.13], [0.49, 8.7, 29.04], [1.5, 7.68, 27.07], [1.91, 9.1, 25.11], [0.52, 8.66, 23.11], [1.57, 7.62, 21.09], [2.02, 9.0, 19.14], [1.1, 6.26, 29.04], [2.11, 5.24, 27.07], [2.52, 6.66, 25.11], [1.12, 6.23, 23.11], [2.19, 5.2, 21.14], [2.65, 6.54, 19.11], [1.71, 3.82, 29.04], [2.72, 2.8, 27.07], [3.13, 4.23, 25.11], [1.73, 3.8, 23.11], [2.76, 2.74, 21.12], [3.18, 4.13, 19.19], [6.58, 2.6, 29.04], [7.6, 1.58, 27.07], [8.01, 3.01, 25.11], [6.61, 2.58, 23.1], [7.63, 1.55, 21.13], [8.08, 2.92, 19.12], [7.19, 0.16, 29.04], [8.21, 8.29, 27.07], [8.62, 0.57, 25.11], [7.23, 0.13, 23.12], [8.27, 8.21, 21.13], [8.72, 0.47, 19.29], [7.8, 6.87, 29.04], [8.82, 5.85, 27.07], [0.08, 7.27, 25.11], [7.83, 6.83, 23.12], [8.86, 5.8, 21.12], [0.18, 7.17, 19.14], [8.41, 4.43, 29.04], [0.29, 3.41, 27.07], [0.69, 4.84, 25.11], [8.44, 4.39, 23.11], [0.32, 3.32, 21.11], [0.78, 4.74, 19.27], [4.76, 0.77, 29.04], [5.77, 8.9, 27.07], [6.18, 1.18, 25.11], [4.79, 0.74, 23.11], [5.86, 8.86, 21.12], [6.26, 1.1, 19.12], [5.37, 7.48, 29.04], [6.38, 6.46, 27.07], [6.79, 7.88, 25.11], [5.39, 7.45, 23.11], [6.44, 6.43, 21.12], [6.9, 7.86, 19.13], [5.98, 5.04, 29.04], [6.99, 4.02, 27.07], [7.4, 5.45, 25.11], [6.0, 5.01, 23.11], [7.05, 3.99, 21.08], [7.49, 5.4, 19.14], [4.15, 3.21, 29.04], [5.16, 2.19, 27.07], [5.57, 3.62, 25.11], [4.17, 3.18, 23.11], [5.19, 2.13, 21.08], [5.65, 3.54, 19.14]], "largest_force_eV_per_A": 0.055}, "run_times": ["structure search with the learned potential PET-MAD and D3 (122 atoms): 185 s on 16 vCPUs (AMD EPYC).", "r²SCAN+rVV10 relaxation of a slab in our DFT code, 3 runs (32 to 122 atoms): 26 to 1,267 s each on 16 vCPUs (AMD EPYC).", "r²SCAN+rVV10 single point of a slab in our DFT code (122 atoms): 406 s on 60 vCPUs (AMD EPYC).", "r²SCAN+rVV10 single point of a slab in our DFT code, 2 runs (32 to 90 atoms): 41 to 512 s each on 16 vCPUs (AMD EPYC)."]}